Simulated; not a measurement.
{"formula": "BaNiSn2", "space_group": "Cmmm", "property": "orbital make-up of the electronic states", "method": {"name": "r²SCAN, with Löwdin's projections of the states", "program": "our DFT code", "known_error": "In our tests on 61 crystals, our DFT code and VASP agreed within 0.05 eV on a centre and 1 point on a share nine times in ten, but another choice of orbitals often changes a share by 10 to 60% of itself, and typically moves a centre by 0.1 eV, or by 0.3 for an early metal's d and 0.7 for a metal's p."}, "notes": ["Our DFT code projects the states on free atoms' orbitals, made orthogonal by Löwdin's method, and our own script averages over energy, so counts and shares are approximate.", "A shell's centre is the mean energy of the middle 80% of its filled states, over all its element's atoms, and its marks are the means around their 10% and 90% points. Its count includes its share of the bonds, so a formally empty shell has one too.", "Energies are from the Fermi level, and states are counted down to −12 eV, or −17 for Ba 5p, Sn 5s and Sn 5p. A shell may have gaps between its marks, so its centre is a mean and needn't be a level. Weight in a distant band can pull a mark far out, and the centre too.", "Densities of states are of both spins, and are converged to about 5%, except beside narrow peaks and in dips. Those at the Fermi level are averaged over about 0.1 eV, so beside a steep edge they take in its tail.", "The rest of the states lies in shells that aren't named, such as most elements' outer s, or in no orbital, as between the atoms. Most metals' empty p shells aren't projected on, so their neighbours' counts and shares take in part of that weight.", "The empty d shell of Ba is projected on for the shares, and not for the counts.", "The d shell of Ba is wide enough to take in part of the neighbours' states, so its weight at the Fermi level can be too high.", "These states are calculated without spin–orbit coupling, which would split Ba 5p and Sn 5p."], "caution": "The crystal's structure or ground state is in some doubt; see the notes after the results.", "values": {"filled_shells": {"Ba 5p": {"electrons_per_atom": 6.0, "centre_eV": -13.43, "lower_mark_eV": -13.6, "upper_mark_eV": -12.7}, "Ni 3d": {"electrons_per_atom": 9.0, "centre_eV": -1.76, "lower_mark_eV": -2.9, "upper_mark_eV": -0.9}, "Sn 5s": {"electrons_per_atom": 1.6, "centre_eV": -7.36, "lower_mark_eV": -9.1, "upper_mark_eV": -4.0}, "Sn 5p": {"electrons_per_atom": 3.2, "centre_eV": -2.37, "lower_mark_eV": -6.6, "upper_mark_eV": -0.5}}, "states_at_the_fermi_level_per_eV_per_atom": 0.58, "mean_states_per_eV_per_atom_in_ranges_from_the_fermi_level": {"−1.5 to 0 eV": 0.94, "−0.3 to 0 eV": 0.6, "0 to 0.3 eV": 0.58, "0 to 1.5 eV": 0.42}, "shares_at_the_fermi_level_percent": {"Sn 5p": 37, "Ni 3d": 30, "Ba 5d": 23, "Sn 5s": 6, "the rest": 4}, "states_at_the_fermi_level_per_eV_per_atom_of_its_element": {"Ba 5d": 0.53, "Ni 3d": 0.7, "Sn 5s": 0.065, "Sn 5p": 0.43}}, "structure": {"cell": {"a": 4.65, "b": 18.752, "c": 4.844}, "sites": [["Ba", "4i", 0, 0.3563, 0], ["Ni", "4j", 0, 0.0659, 0.5], ["Sn", "2a", 0, 0, 0], ["Sn", "2c", 0.5, 0, 0.5], ["Sn", "4j", 0, 0.2036, 0.5]], "relaxed_in": "r²SCAN", "starting_structure": "a calculated one from the Alexandria database"}, "ground_state": {"method": "r²SCAN", "program": "our DFT code", "energy_above_hull_meV_per_atom": 59, "magnetic_order": "none"}, "notes_on_the_results": {"notes": ["Within 1.5 eV of the Fermi level the density of states, per eV and atom and averaged over about 0.1 eV, is highest (2.76) at the lower end of that range. Within 1.5 eV of the Fermi level it is lowest (0.30) at +1.05 eV.", "The remaining notes are on the crystal's structure and ground state.", "Another structure of this formula, one built by analogy with a form of SrNiSn₂, in space group Cmcm, lies 29 meV per atom below the crystal."]}, "run_times": {"this_property": ["Our DFT code, r²SCAN single point with density of states, 2 runs (8 atoms, 8×8×8 k-mesh, 3,150-point k-mesh for the density of states): 69 to 85 s each on 16 vCPUs (Intel Xeon).", "Of these, the runs added for the analysis of the shells (methods run: r²SCAN) used 23 vCPU-minutes.", "Of these, the runs added for the analysis of the Fermi level (methods run: r²SCAN) used 18 vCPU-minutes.", "A calculation may also rest on runs that weren't added for it."]}}